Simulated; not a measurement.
{"formula": "BaAlH5", "space_group": "Pna2_1", "property": "Seebeck coefficient against doping and temperature", "of": {"carriers": "holes"}, "method": {"name": "Boltzmann equation at a constant relaxation time, on r²SCAN's bands with spin–orbit coupling", "program": "The DFT code and BoltzTraP2 26.3.1", "known_error": "In our only tests with gaps over 1 eV in r²SCAN, on three oxides and TiCoSb, whose gaps reach 2.2 eV, it fell short of all 14 measured coefficients, typically by a third. Our checks add no k-points between the lines that a note describes, so a value can occasionally be off by several times what they show, above all where many bands cross near an edge, as in a supercell."}, "notes": ["Each mass is that of one parabolic band with as many holes and the same conductivity or Seebeck coefficient.", "The values without an axis are for grains of all orientations side by side.", "While one sign of carrier conducts, the coefficient depends on how the relaxation time changes with energy, and not on its length. The second set of values has scattering in proportion to the density of states, which in doped crystals missed measurements by more, nearly always falling short, and sometimes had the wrong sign.", "The highest power factor is sought among the dopings of 10¹⁷ to 10²¹ per cm³ that give the coefficient the carriers' own sign, and leave the Fermi level within 0.5 eV of the gap.", "Doping only moves the Fermi level in the static crystal's bands, which is crude at 10²¹ per cm³. Phonon drag and polarons are left out, and whether the crystal can be so doped or so heated isn't calculated.", "The remaining notes are on the crystal's structure and ground state.", "The gap in r²SCAN is typically 20 to 30% too narrow, by our tests."], "values": {"net_doping_per_cm3": [1e+18, 1e+19, 1e+20, 1e+21], "seebeck_coefficient_microvolt_per_K": {"300 K": [522, 325, 145, 38], "600 K": [612, 415, 223, 72], "900 K": [664, 466, 271, 100]}, "seebeck_coefficient_with_scattering_by_density_of_states_microvolt_per_K": {"300 K": [476, 280, 107, 16], "600 K": [562, 365, 176, 34], "900 K": [611, 413, 219, 52]}, "seebeck_coefficient_by_axis_microvolt_per_K": {"a": {"300 K": [523, 327, 146, 39], "600 K": [614, 416, 225, 70], "900 K": [664, 466, 271, 96]}, "b": {"300 K": [520, 324, 143, 35], "600 K": [608, 411, 219, 67], "900 K": [658, 460, 265, 93]}, "c": {"300 K": [524, 327, 148, 42], "600 K": [618, 420, 229, 81], "900 K": [674, 476, 281, 114]}}, "conductivity_over_relaxation_time_1e18_per_ohm_m_s": {"300 K": [0.036, 0.36, 3.5, 30], "600 K": [0.034, 0.34, 3.3, 28], "900 K": [0.031, 0.31, 3.1, 26]}, "conductivity_over_relaxation_time_by_axis_1e18_per_ohm_m_s": {"a": {"300 K": [0.032, 0.32, 3.2, 28], "600 K": [0.031, 0.31, 3.0, 26], "900 K": [0.029, 0.29, 2.8, 24]}, "b": {"300 K": [0.048, 0.48, 4.6, 37], "600 K": [0.044, 0.44, 4.3, 35], "900 K": [0.04, 0.4, 3.9, 32]}, "c": {"300 K": [0.027, 0.27, 2.7, 25], "600 K": [0.026, 0.26, 2.6, 24], "900 K": [0.025, 0.25, 2.5, 23]}}, "fermi_level_below_the_valence_band_top_eV": {"300 K": [-0.09, -0.03, 0.05, 0.26], "600 K": [-0.24, -0.12, 0.01, 0.25], "900 K": [-0.41, -0.23, -0.04, 0.23]}, "conductivity_mass_in_electron_masses": {"300 K": [0.79, 0.79, 0.81, 0.95], "600 K": [0.83, 0.83, 0.85, 0.99], "900 K": [0.9, 0.9, 0.91, 1.1]}, "seebeck_mass_in_electron_masses": {"300 K": [1.2, 1.2, 1.3, 1.3], "600 K": [1.3, 1.3, 1.3, 1.2], "900 K": [1.3, 1.3, 1.3, 1.2]}, "highest_power_factor_over_relaxation_time_1e10_W_per_m_K2_s": {"300 K": 7.4, "600 K": 19, "900 K": 31}, "doping_at_that_power_factor_per_cm3": {"300 K": 1e+20, "600 K": 3e+20, "900 K": 4e+20}, "seebeck_coefficient_at_that_power_factor_microvolt_per_K": {"300 K": 138, "600 K": 141, "900 K": 157}, "gap_of_these_bands_eV": 3.18}, "structure": {"cell": {"a": 9.171, "b": 7.039, "c": 5.084}, "sites": [["Ba", "4a", 0.1864, 0.1549, 0], ["Al", "4a", 0.0409, 0.6535, 0.0264], ["H", "4a", 0.0078, 0.5524, 0.3473], ["H", "4a", 0.0781, 0.7865, 0.7534], ["H", "4a", 0.0843, 0.8421, 0.2308], ["H", "4a", 0.1406, 0.3038, 0.5219], ["H", "4a", 0.2062, 0.5436, 0.0408]], "relaxed_in": "r²SCAN", "starting_structure": "a calculated one from the Materials Project"}, "ground_state": {"method": "r²SCAN", "program": "dft", "energy_above_hull_meV_per_atom": 0, "magnetic_order": "none"}, "notes_on_the_results": {"notes": ["The bands have a gap of 3.18 eV, against a gap of 3.18 eV without spin–orbit coupling.", "Within 0.3 eV of their top, the valence bands have maxima at a point near k = (0, 0, 0.42) (2 valleys) and at the zone-boundary point k = (0, 0, 0.5) (one valley, in one spin–orbit branch, 0.04 eV lower). Here k is in the reciprocal axes of the conventional cell. Valleys with a barrier of under 15 meV between them count as one. Where the coupling parts the spins, a valley that is named for a point may lie beside it. Where two bands cross, the interpolation can make the crossing look like a valley.", "The sums count the calculated bands' states within 1.2 eV of the band edges, with BoltzTraP2's limit on the Fermi function's argument (fd._FD_XMAX) set to 60. For the second set, our script finds the mean squared velocity at each energy in bins of 0.005 meV, on up to eight randomly shifted k-meshes.", "BoltzTraP2 interpolated the bands from 967 k-points that symmetry leaves distinct, and misses further points near the edges by about 1 meV. The crystal's lattice planes lie up to 9.2 Å apart, so each k-point near a band edge was put on a line of 12 across the zone, at right angles to those planes. As a check, the sums were repeated with lines of half as many, and with a Fourier series that is smoother from one line to the next, each time with other random shifts. That changes the given tables of Seebeck coefficients and conductivities by 4% or less, with a coefficient's size taken as at least 86 μV/K and at most 500."]}, "run_times": {"this_property": ["r²SCAN+SOC single point with band energies, 4 runs (28 atoms, 36 k-points): from 12 s (bands at 6 k-points) to 63 s (bands at 214 k-points) on 16 vCPUs (AMD EPYC), summing to 2.6 min.", "r²SCAN+SOC single point with band energies, 3 runs (28 atoms, 36 k-points): from 2.4 min (bands at 198 k-points) to 3.0 min (bands at 199 k-points) on 16 vCPUs (Intel Xeon), summing to 8.1 min.", "BoltzTraP2, band interpolation and Boltzmann transport, 3 runs (28 atoms, 24 bands): from 33 s (820 irreducible k-points) to 51 s (967 irreducible k-points) on 4 vCPUs (AMD EPYC), summing to 2.0 min.", "BoltzTraP2, band interpolation and search for valleys (28 atoms, 24 bands, 377 irreducible k-points): 9 s on 4 vCPUs (AMD EPYC).", "Together these used 3.0 vCPU-hours."]}}